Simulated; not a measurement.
{"formula": "Sr2SbAs2", "space_group": "P4/mbm", "property": "band gap", "method": {"name": "HSE06, without phonons or spin–orbit coupling", "program": "dft", "known_error": "In our tests HSE06 closed several narrow gaps, of up to 0.3 eV, and an optical one of 0.75 eV. A zero can also be false where the real crystal has a lower symmetry."}, "values": {"band_gap_eV": 0.0, "band_gap_with_spin_orbit_eV": null}, "structure": {"cell": {"a": 7.994, "c": 4.309}, "sites": [["Sr", "4g", 0.1518, 0.6518, 0], ["Sb", "2b", 0, 0, 0.5], ["As", "4h", 0.3423, 0.8423, 0.5]], "relaxed_in": "r²SCAN+rVV10", "starting_structure": "a calculated one from the Alexandria database"}, "ground_state": {"method": "r²SCAN+rVV10", "program": "dft", "energy_above_hull_meV_per_atom": 107, "band_gap_eV": 0.0, "band_gap_with_spin_orbit_eV": 0.0, "magnetic_order": "none"}, "notes_on_the_results": {"notes": ["HSE06 with spin–orbit coupling wasn't run, since so plain a metal would have no gap with it either."]}, "run_times": {"this_property": ["HSE06 single point with band energies (10 atoms, 64 k-points, bands at 6 k-points): 28 s on 16 vCPUs (AMD EPYC)."]}}